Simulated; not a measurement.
{"formula": "YGeS", "space_group": "I4/mmm", "property": "optical response and colour of a metal", "method": {"name": "r²SCAN", "program": "dft", "known_error": "In our tests on 21 metals, its reflectance near 633 nm missed the measured one by 4 percentage points in the median, but by 19 to 28 in copper, TiN and AuAl₂, and in an earlier test by 38 in VN."}, "notes": ["The spectrum is that of independent particles, without local fields or spin–orbit coupling. The free electrons' damping isn't calculated, but taken as 0.1 eV. The transitions between bands are smeared by 0.1 eV, and their lifetimes, which would smooth peaks and dips, are left out.", "The lowest plasmon is taken as the first energy at which ε₁ rises through zero with an ε₂ under 2, or under 5 if that zero is sharp. The strongest peak of energy loss can lie far higher. Over 8 eV ε₁ often grazes zero, so the plasmon can be many eV wide, and another zero could have counted. Its energy hasn't been tested against measurement."], "structure": {"cell": {"a": 3.768, "c": 17.713}, "sites": [["Y", "4e", 0, 0, 0.1487], ["Ge", "4c", 0, 0.5, 0], ["S", "4e", 0, 0, 0.3112]], "relaxed_in": "r²SCAN", "starting_structure": "a calculated one from the Alexandria database"}, "values": {"unscreened_plasma_energy_of_free_electrons_eV": 5.51, "least_unscreened_plasma_energy_over_polarisations_eV": 1.15, "polarisation_of_plasmon_and_onset": "across c", "lowest_plasmon_eV": 17.51, "interband_onset_eV": null, "reflectance_percent": {"450 nm": 33, "550 nm": 47, "633 nm": 58, "650 nm": 59}, "permittivity_at_633_nm": {"ε1": -2.4, "ε2": 4.5}, "dip_in_reflectance": {"wavelength_nm": 480, "reflectance_percent": 31}, "interband_ε2": {"0.5 eV": 4.0, "0.75 eV": 7.7, "1 eV": 3.6, "1.25 eV": 8.9, "1.5 eV": 15, "2 eV": 3.8, "3 eV": 8.5, "5 eV": 6.7}, "plasmonic_quality_−ε1/ε2_at_633_nm": 0.53, "colour_CIELAB": {"L*": 74, "a*": 7, "b*": 18, "C*": 19}, "sunlight_absorbed_by_an_opaque_piece_percent": 46, "daylight_through_a_10_nm_film_percent": 50, "width_of_hyperbolic_range_eV": 0.82, "absorption_of_a_small_sphere_in_water_um2_per_um3": {"400 to 700 nm": 22, "700 to 1350 nm": 4.4}, "mean_interband_ε2_from_800_to_2500_nm": 7.6}, "ground_state": {"method": "r²SCAN", "program": "dft", "energy_above_hull_meV_per_atom": 74, "magnetic_order": "none"}, "notes_on_the_results": {"notes": ["A reflectance is a flat surface's at normal incidence, and the colour is that of its mirror reflection in daylight. They and ε are means over polarisations. The film is free-standing, and the sunlight is AM1.5G. The sphere is far smaller than the wavelength, and a value for a range is a mean over photon energy. The dip is the lowest clear local minimum from 390 to 750 nm, and its place is only rough.", "The crystal is so anisotropic that the film is calculated from the whole tensor of ε, and not from its mean. The film's value is the daylight that passes through flat grains which are much wider than the wavelength, averaged over all their orientations, for unpolarised light that falls face on. A single crystal 10 nm thick would pass 42 to 59%, depending on its orientation. A film whose grains are far smaller than its thickness would pass 50%, by Bruggeman's effective medium. We haven't tested either model of the grains against a measured film, and grains of a size between them can give a value outside both.", "The free electrons' plasma energy is 5.51 eV (6.7 across c and 1.2 along c). The plasmon is given for light polarised across c, where the crystal conducts best. That polarisation's ε₁ first rises through zero at 2.52 eV, but with an ε₂ of 4.6 that is too damped to count as a plasmon. With such a loss a zero counts only if its width is under a fifth of its energy, and this one's width is 0.74 eV. The lowest zero that is sharp, or has little loss, is the plasmon at 17.51 eV.", "Up to 8 eV, the mean ε₂ of the transitions between bands has local peaks of 8.0 at 0.7 eV, 15 at 1.5 eV, 12 at 3.4 eV and 8.6 at 5.5 eV. For light polarised across c, the ε₂ of the transitions between bands is already over 1 at 0.3 eV, the lowest energy that is looked at, so no onset is given. A clear window, in which it stays under 1 just above the plasmon, is looked for only where the plasmon lies under 5 eV.", "At 633 nm, by axis, ε is −9.3 + 6.1i across c and 11 + 1.2i along c. Depending on the polarisation, it reflects 73% across c and 30% along c, a contrast of 43 points.", "Between 0.5 and 5 eV, a small sphere of it in water absorbs with its most prominent peak at 2.31 eV, where its cross-section for each volume is 38 μm² per μm³ and ε is −3.0 + 4.3i for the polarisation that absorbs most. By 5 eV that cross-section has risen further, to 47. The sphere's plasmon needs ε₁ near −3.5 and a small ε₂.", "From 0.38 eV to 1.20 eV the crystal is hyperbolic: ε₁ is negative for one polarisation and positive for another, and in both larger in size than ε₂. The loss matters least at 0.92 eV, where ε is −41 + 11i across c and 9.5 + 1.6i along c. Its lower end is set by the positive ε₁, and just beyond it ε is 4.2 + 4.5i along c. Its upper end is set by the negative ε₁, and just beyond it ε is −13 + 13i across c. The next widest such range is from 1.62 to 2.20 eV."]}, "run_times": {"this_property": ["r²SCAN single point with independent-particle optics (6 atoms, 512 k-points, 79 bands, k·p interpolation between the k-points): 74 s on 4 vCPUs (Intel Xeon)."]}}